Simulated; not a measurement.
{"formula": "LaCuON", "space_group": "P4/nmm", "property": "plasma frequency and Fermi velocity", "method": {"name": "r²SCAN", "program": "The DFT code and BoltzTraP2 26.3.1", "known_error": "In our tests on 28 metals, its plasma frequencies missed the measured ones by 13% in the median and were mostly too high, most of all in the magnets Fe and FeSn, at 1.7 and 2.6 times the measured."}, "notes": ["BoltzTraP2 interpolated the bands from 7446 irreducible k-points. The sums over the Fermi surface are at 300 K, without spin–orbit coupling. The plasma frequency is Drude's, unscreened. All electrons are taken to have one mean free path λ, which isn't calculated. Correlations that make electrons heavier are left out.", "These are the figures of the magnetic order that is given, and can change much with that order.", "The remaining notes are on the crystal's structure and ground state.", "r²SCAN can give a metal moments that are too large, or that the real one lacks, and can choose the wrong order."], "caution": "The crystal's structure or ground state is in some doubt; see the notes after the results.", "values": {"plasma_frequency_eV": 1.75, "rms_fermi_velocity_1e5_m_per_s": 3.74, "resistivity_times_mean_free_path_1e-16_ohm_m2": 62.2, "lowest_plasma_frequency_eV": 0.23, "highest_plasma_frequency_eV": 2.13, "resistivity_times_mean_free_path_along_best_axis_1e-16_ohm_m2": 41.7, "resistivity_times_mean_free_path_along_worst_axis_1e-16_ohm_m2": null, "spin_polarisation_of_current_percent": -100}, "structure": {"origin_choice": 2, "cell": {"a": 3.901, "c": 7.567}, "sites": [["La", "2c", 0.25, 0.25, 0.3293], ["Cu", "2a", 0.75, 0.25, 0], ["O", "2b", 0.75, 0.25, 0.5], ["N", "2c", 0.25, 0.25, 0.9105]], "relaxed_in": "r²SCAN", "starting_structure": "a calculated one from the Open Quantum Materials Database"}, "ground_state": {"method": "r²SCAN", "program": "dft", "energy_above_hull_meV_per_atom": 382, "magnetic_order": "ferromagnetic", "kind_of_order_is_decided_in_this_method": false}, "notes_on_the_results": {"notes": ["The plasma frequency is 2.13 eV in the ab plane and 0.23 along c, with a root mean square of 1.75.", "The resistivity times λ is 41.7 × 10⁻¹⁶ Ω m² in the ab plane and 3200 along c, with a harmonic mean of 62.2. A product of over 999 isn't given as a value, since it is only rough, and the k-mesh's noise can make it far too low.", "The mean plasma frequency is 0.02 eV for the majority spin and 1.75 eV for the minority spin, which add in squares. In these sums the two spins have 0.00 and 0.12 states per eV and atom. With one relaxation time, the current's spin polarisation is 100%, in favour of the minority spin.", "The remaining notes are on the crystal's structure and ground state.", "Started from a learned potential's guess instead, DFT relaxes the crystal into another form, with space group P4/nmm and 15.37 Å³ per atom, which is 42 meV per atom lower, and which the energy above the hull doesn't count.", "The magnetic order is undecided, since the lowest states are too close to rank with confidence."]}, "run_times": {"this_property": ["r²SCAN single point with band energies, 23 runs (8 atoms, 784 k-points, spin-polarised): from 8 s (bands at 175 k-points) to 29 s (bands at 828 k-points) on 16 vCPUs, summing to 7.1 min.", "BoltzTraP2, band interpolation and Boltzmann transport, 5 runs (8 atoms): from 3 s (6 bands, 72 irreducible k-points) to 56 s (6 bands, 2,754 irreducible k-points) on 4 vCPUs (AMD EPYC), summing to 77 s.", "BoltzTraP2, band interpolation and Boltzmann transport (8 atoms, 6 bands, 7,446 irreducible k-points): 5.3 min on 32 vCPUs (AMD EPYC).", "Together these used 4.8 vCPU-hours."]}}